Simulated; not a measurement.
{"formula": "Ca2ZrTiGe2O10", "space_group": "P-1", "property": "spin–orbit splittings at the band edges", "method": {"name": "r²SCAN with spin–orbit coupling", "program": "dft", "known_error": "In our tests on 11 semiconductors with no atom heavier than tellurium, r²SCAN's split-off energies were typically 5% under the measured ones (in Carrier and Wei, arXiv:cond-mat/0403409), while its gaps are usually too narrow, and its spin splittings have had only one test against measurement (Sakano et al., arXiv:1205.3005)."}, "notes": ["The bands, and so the gap, were made self-consistent with spin–orbit coupling, with no atom moved.", "The crystal has an inversion, which with time reversal keeps every level twofold, so no band's spins are split.", "Coordinates of k are in the reciprocal axes of the conventional cell.", "The remaining notes are on the crystal's structure and ground state.", "In a wide-gap oxide of Ti, V, Nb, Ta, Mo or W, the gap in r²SCAN is typically 0 to 15% below the measured edge of absorption, by our tests."], "structure": {"cell": {"a": 5.479, "b": 5.728, "c": 7.316, "alpha": 104.93, "beta": 101.63, "gamma": 107.1}, "sites": [["Ca", "2i", 0.3356, 0.6772, 0.7063], ["Zr", "1a", 0, 0, 0], ["Ti", "1b", 0, 0, 0.5], ["Ge", "2i", 0.3248, 0.6865, 0.2538], ["O", "2i", 0.0921, 0.9405, 0.7389], ["O", "2i", 0.0769, 0.6773, 0.3764], ["O", "2i", 0.2855, 0.3766, 0.1091], ["O", "2i", 0.3187, 0.8858, 0.1101], ["O", "2i", 0.3821, 0.2315, 0.55]], "relaxed_in": "r²SCAN", "starting_structure": "a calculated one from the Materials Project"}, "values": {"r²SCAN_gap_without_the_coupling_eV": 3.65, "r²SCAN_gap_with_the_coupling_eV": 3.65, "valence_top_at": "near k = (0.15, 0.31, −0.44)", "conduction_bottom_at": "Γ", "valence_spin_splitting_meV": 0, "valence_spin_splitting_coefficient_α_eV_Å": 0, "conduction_spin_splitting_meV": 0, "conduction_spin_splitting_coefficient_α_eV_Å": 0}, "ground_state": {"method": "r²SCAN", "program": "dft", "energy_above_hull_meV_per_atom": 5, "magnetic_order": "none"}, "notes_on_the_results": {"notes": ["Without the coupling, neither edge is a threefold level that lies clear of the other bands, so no split-off energy is given."]}, "run_times": {"this_property": ["r²SCAN+SOC single point with band energies (16 atoms, 60 k-points, with a search for the band edges over many further k-points): 19 s on 16 vCPUs (AMD EPYC)."]}}